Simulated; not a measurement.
{"formula": "AgIn5S8", "space_group": "F-43m", "property": "point defect", "of": {"defect": "Pr on Ag's site"}, "method": {"name": "HSE06 supercell at one k-point, with the atoms held where r²SCAN left them after a search in PBEsol, and corrected for its size, with the 4f electrons of Pr held in the core, as many as Pr³⁺ has", "program": "VASP 6.6.1, with our DFT code for the band gap and the permittivities, and pydefect 0.10.1 for the correction", "known_error": "This sort of defect wasn't checked systematically, but donors' levels deeper than 0.1 eV were 0.3 eV from measured ones on average, and anion vacancies' 0.5 eV; any level at which the 4f shell of Pr gains or loses an electron is missing, and so is any charge that needs one."}, "notes": ["Only the nearest neighbours are listed, so longer bonds may be left out.", "A shallow level's depth isn't the hybrid's own, since the model takes its mass and permittivity from the study in r²SCAN.", "The remaining notes are on the crystal's structure and ground state.", "r²SCAN puts Cu's and Ag's filled d levels too high, so such a compound's gap is typically 0.6 to 1.1 eV too narrow, and can close."], "caution": "Some of these results are doubtful; see the notes after them.", "structure": {"cell": {"a": 10.882}, "sites": [["Ag", "4a", 0, 0, 0], ["In", "4c", 0.25, 0.25, 0.25], ["In", "16e", 0.6309, 0.6309, 0.6309], ["S", "16e", 0.3839, 0.3839, 0.3839], ["S", "16e", 0.8676, 0.8676, 0.8676]], "relaxed_in": "r²SCAN", "starting_structure": "a calculated one from the Materials Project"}, "values": {"host_band_gap_eV": 0.95, "stable_charges": [2, 1, 0], "further_charges_may_be_stable": true, "transition_levels": [{"charges": "+2/+1", "above_valence_band_eV": 0.9, "below_conduction_band_eV": 0.05, "kind": "shallow donor"}, {"charges": "+1/0", "above_valence_band_eV": 0.94, "below_conduction_band_eV": 0.01, "kind": "shallow donor"}]}, "ground_state": {"method": "r²SCAN", "program": "our DFT code", "energy_above_hull_meV_per_atom": 0, "magnetic_order": "none"}, "notes_on_the_results": {"notes": ["Charges from +2 to 0 were calculated, in a supercell of 56 atoms whose images lie 10.9 Å apart. There, at one mean-value k-point, away from Γ, VASP relaxed ten defect structures with PBEsol, and then, with r²SCAN, the best at each charge that the defect held. A relaxation stops, often at its first step in the second functional, once it is predicted to gain under 4 meV more in the first or 8 meV in the second, and that gain is counted. One that runs out of steps may have up to 50 meV left. The size correction (after Kumagai and Oba) uses a static permittivity of 12.8, from our DFT code's perturbation theory with r²SCAN. That functional gives this crystal a direct gap of only 0.51 eV, so the permittivity is a rough one, from a coarse k-mesh that avoids the points of high symmetry.", "VASP then ran HSE06 on two of the defect's structures and on the perfect cell, with the atoms held. Those are the states that were stable in r²SCAN or might become so, and the hybrid hasn't tested any other charge. The valence-band top is the perfect cell's highest level, moved by r²SCAN's step from its k-point to the true top, and the gap of 0.9 eV is HSE06's by our DFT code.", "As the Fermi level rises through the gap, the defect's charge goes from +2 to +1, then 0. (+2/+1) is shallow: no deeper state of its electron was found, and a hydrogen-like model with a calculated band mass of 0.14 free-electron masses binds it by roughly 0.046 eV. (+1/0) is shallow: no deeper state of its electron was found, and a hydrogen-like model with a calculated band mass of 0.14 free-electron masses binds it by roughly 0.011 eV. No negative state was found to be stable in the gap.", "Counting from the valence-band top, the study from r²SCAN's energies, in the same gap, has (+2/+1) shallow, about 0.046 eV from the conduction-band bottom by a hydrogen-like model; (+1/0) shallow, about 0.011 eV from the conduction-band bottom by a hydrogen-like model.", "At a charge of +2, it has 4 S at 2.64 Å, where Ag had 4 S at 2.50 Å.", "In HSE06 some of the charge is in a band at a charge of +1, so that state is left out.", "The 4f electrons of Pr are held in the core, so any band edge, level or trapping that they would bring is left out. No run was made at a negative charge, since the search stops where PBEsol shows no level of the defect's own for more electrons, so such a state isn't ruled out.", "These further numbers aren't settled. A state at a charge of +1 isn't counted, since some of the charge is in a band. If it is counted, then by HSE06's own states, at +2 and +1, (+2/+1) lies 0.54 eV inside the conduction band. The energy of so spread an electron depends on the cell. At its one k-point, the perfect crystal's lowest empty level lies 0.97 eV above the conduction-band bottom, and the electron gains up to 0.10 eV by exchange with itself.", "The remaining notes are on the crystal's structure and ground state.", "Learned potentials relaxed some other structures of this formula and put them higher, and DFT didn't calculate them, so one may still be lower."]}, "run_times": {"this_property": ["Our DFT code, r²SCAN single point (14 atoms, 3×3×3 k-mesh): 5 s on 4 vCPUs (AMD EPYC 9R45).", "Our DFT code, HSE06 single point with band energies (14 atoms, 4×4×4 k-mesh, bands at 1 k-point): 77 s on 16 vCPUs (Intel Xeon).", "Our DFT code, HSE06 single point (14 atoms, 4×4×4 k-mesh): 43 s on 16 vCPUs (Intel Xeon).", "Our DFT code, r²SCAN single point with band energies (14 atoms, 4×4×4 k-mesh, bands at 4 k-points): 20 s on 4 vCPUs (Intel Xeon).", "Our DFT code, r²SCAN DFPT permittivity and Born charges with their ground state (14 atoms, 3×3×3 k-mesh): 5.4 min on 4 vCPUs (Intel Xeon).", "Our DFT code, r²SCAN DFPT Γ-point phonons with their ground state (14 atoms, 3×3×3 k-mesh): 10 min on 16 vCPUs (Intel Xeon).", "pydefect, finite-size charge corrections, 8 runs: 2 to 3 s each on 4 vCPUs (Intel Xeon), summing to 18 s.", "Its runs, timed or not, include those on the perfect crystal, and the semilocal search for the defect's structures."]}}